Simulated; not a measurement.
{"formula": "BaMgTe2", "space_group": "Pnma", "property": "point defect", "of": {"defect": "I on Te's site", "site": ["Te", "4c", 0.1259, 0.25, 0.7535]}, "method": {"name": "r²SCAN+rVV10 supercell at one k-point, searched from several starting structures in PBEsol, corrected for its size, and set against HSE06's band edges", "program": "VASP 6.6.1, with our DFT code for the band edges and the permittivity, and pydefect 0.10.1 for the correction"}, "notes": ["Charges from +1 to −1 were calculated, in a supercell of 64 atoms whose images lie 12.2 Å apart. There, at one mean-value k-point, away from Γ, VASP relaxed twelve defect structures with PBEsol, and then, with r²SCAN+rVV10, the best at each charge that the defect held. A relaxation stops, often at its first step in the second functional, once it is predicted to gain under 4 meV more in the first or 8 meV in the second, and that gain is counted. One that runs out of steps may have up to 50 meV left. The size correction (after Kumagai and Oba) uses a static permittivity of 11 to 25 by axis. Of two sites it is on the one that is lowest at a charge of +1, by 0.26 eV in PBEsol. Its other charges were started only there, and on another site its levels may differ.", "Only the nearest neighbours are listed, so longer bonds may be left out.", "The remaining notes are on the crystal's structure and ground state.", "The gap in r²SCAN+rVV10 is typically 20 to 30% too narrow, by our tests.", "With spin–orbit coupling a gap in r²SCAN+rVV10 is usually too narrow, so it needn't be nearer the real one than the gap without."], "caution": "Some of these results are doubtful; see the notes after them.", "structure": {"cell": {"a": 8.009, "b": 4.632, "c": 14.987}, "sites": [["Ba", "4c", 0.1248, 0.25, 0.1408], ["Mg", "4c", 0.4112, 0.25, 0.8927], ["Te", "4c", 0.1259, 0.25, 0.7535], ["Te", "4c", 0.2201, 0.25, 0.4765]], "relaxed_in": "r²SCAN+rVV10", "starting_structure": "a calculated one from the Alexandria database"}, "values": {"host_band_gap_eV": 1.95, "stable_charges": [1, 0], "transition_levels": [{"charges": "+1/0", "above_valence_band_eV": 1.93, "below_conduction_band_eV": 0.02, "kind": "shallow donor"}], "formation_energy_with_fermi_level_at_valence_band_top_eV": {"+1": -1.17, "0": 0.77, "-1": 3.26}, "formation_energy_with_fermi_level_in_mid_gap_eV": -0.19, "growth_for_these_energies": {"favours_the_defect": "most", "chemical_potentials_from_elements_at_0_K_eV": {"I": -2.05, "Te": -2.06}, "in_equilibrium_with": ["the phases into which the crystal would decompose, in its place", "elemental Mg", "solid MgTe from the Materials Project", "solid Ba₂MgTe₃ from Alexandria", "solid BaI₂ from the Materials Project"]}}, "ground_state": {"method": "r²SCAN+rVV10", "program": "our DFT code", "energy_above_hull_meV_per_atom": 37, "magnetic_order": "none"}, "notes_on_the_results": {"notes": ["Aligned by the mean electrostatic potential, HSE06's valence-band top lies 0.27 eV below r²SCAN+rVV10's, and its conduction-band bottom 0.14 eV above r²SCAN+rVV10's, whose gap is 1.55 eV with the supercell's settings. These values leave out spin–orbit coupling, which narrows the ground state's gap by 0.12 eV. Unless it is said below, a deep level stays put while those edges move, so its depth changes by that edge's shift.", "The level (+1/0) is shallow: no deeper state of its electron was found by a search that began in PBEsol, and a hydrogen-like model with a calculated band mass of 0.41 free-electron masses binds it by roughly 0.016 eV. No negative state was found to be stable in the gap (though the crossing (+1/−1) lies only 0.26 eV inside the conduction band).", "At a charge of +1, it has 2 Mg at 2.87 to 3.58 Å and 4 Ba at 3.55 to 3.58 Å, where Te had 2 Mg at 2.79 to 3.09 Å and 4 Ba at 3.45 to 3.49 Å.", "At a charge of −1 it or the atoms near it can rearrange, but the best such structure that was found misses being stable by 0.54 eV where it comes nearest: it has 2 Mg at 3.08 to 3.22 Å and 4 Ba at 3.42 to 3.57 Å, where Te had 2 Mg at 2.79 to 3.09 Å and 4 Ba at 3.45 to 3.49 Å, and lies 0.3 Å off the site, and 2 Mg atoms have moved 0.7 to 0.9 Å off their sites.", "These energies put the crystal 37 meV per atom above its competing phases of other formulas, so it is taken as level with them, which narrows the chemical potentials' range or fixes them.", "At a charge of −1 the extra electrons spread widely from each of the search's usual starting structures that settled in PBEsol, whose conduction band lies too low. So four distorted starting structures were relaxed again at a k-point where that band lies 0.38 eV higher. The lowest structure that kept those electrons localised was relaxed in r²SCAN+rVV10 at the usual k-point, and kept them there too.", "I₂ is taken as no richer than at 1000 K and 1 bar, and all else is at 0 K. With the Fermi level less than 1.17 eV above the valence-band top its energy is below zero, so it would form until it had pushed the Fermi level back."], "on_the_method": {"known_error": "Twenty donors' levels were 0.15 eV from measured ones on average, but the seven deeper than 0.1 eV were 0.4 off and the worst 1.4; formation energies were 0.5 eV off for Schottky and Frenkel pairs, nearly all in halides, and a like calculation of neutral oxygen vacancies was 0.8 eV off."}}, "run_times": {"this_property": ["Our DFT code, r²SCAN single point, 2 runs (16 atoms): 25 s (24 k-points) and 34 s (72 k-points) on 4 vCPUs (Intel Xeon).", "Our DFT code, r²SCAN single point with band energies (16 atoms, 24 k-points, bands at 86 k-points): 40 s on 4 vCPUs (Intel Xeon 6975P-C).", "Our DFT code, r²SCAN single point with band energies (16 atoms, 24 k-points, bands at 7 k-points): 5 s on 16 vCPUs (AMD EPYC).", "Our DFT code, HSE06 single point (16 atoms, 30 k-points): 90 s on 32 vCPUs (AMD EPYC).", "Our DFT code, r²SCAN single point with band energies (16 atoms, 32 k-points, bands at 4 k-points): 21 s on 4 vCPUs (AMD EPYC).", "Our DFT code, r²SCAN DFPT Γ-point phonons, permittivity and Born charges with their ground state (16 atoms, 30 k-points, further k-points of its own for the field's response): 86 s on 16 vCPUs (AMD EPYC).", "pydefect, finite-size charge corrections, 12 runs: 2 to 4 s each on 4 vCPUs (Intel Xeon), summing to 30 s.", "Its runs, timed or not, include those on the perfect crystal, and any on an element, but not those behind its hull of competing phases."]}}